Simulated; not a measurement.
{"material": "amorphous SiO₂/largely crystalline HfO₂ with an oxide layer of 75% Sr and 25% Sn", "family": "dipole layers between amorphous silica and largely crystalline hafnia", "design": {"dopant": "Sr", "codopant": "Sn", "share": 25}, "added_cations_1e14_per_cm2": {"Sn": 1.81, "Sr": 5.44}, "method": "Learned potentials made this structure. NEP89 quenched the two films, and PET-MAD relaxed them, and then, with every mass set to 25 u, melted the middle of the stack at 5000 K, held it at 3200 K for 4.5 ps, cooled it to 1400 K in 9 ps and then to 100 K, and relaxed it. r²SCAN at 500 eV (PAW, Γ point, dipole correction) then relaxed it for up to 12 steps, towards 0.12 eV/Å. Atoms tagged 0 stayed where the potentials put them, and those tagged 2 moved as one body. The undoped stacks' and crystalline oxides' values were calculated beforehand in the DFT code, with the same PAW files. A threshold shift is the vacuum step of a blank, which is the same stack with a layer of HfO₂, less this stack's.", "check_against_measurements": "This method missed its check: for six elements, differences between mean shifts were 0.32 V off, where 0.25 was allowed and predicting no change gives 0.44. That supports a large change's direction, and not its size. The other quantities are unchecked. No measured shift was compared for Sn. Measured with Sr alone, in other stacks: the most negative of five caps of unknown dose (Kirsch et al., Applied Physics Letters, 2008), whose shifts were 0.25 to 0.6 V in size (Sivasubramani et al., VLSI Symposium 2007).", "limits": "There is no silicon channel, gate metal or fixed charge, and the layer was put at the interface by hand. The potentials have no explicit long-range electrostatics. PET-MAD's energies favour large dipoles more than r²SCAN's do, so it probably exaggerates differences between layers. The slab's free faces can set its gap. The melt's height is fixed by an assumed volume for each oxide, which the added thickness mostly repeats.", "note": "This is one small glass. Its step scatters from glass to glass by 0.6 to 1.2 V, depending on the layer, so only the mean of many is a prediction. A state's shares are as the DFT code divides it among the atoms, and another division would give other shares.", "zero_of_the_shifts": "The blank only adds HfO₂ to HfO₂, which should shift nothing, yet its vacuum step lies 0.26 ± 0.05 V from that of the stack with no layer, for an unknown cause. So the zero of these shifts is unsure by about that much, and those from the blank were mostly more negative than the measured ones.", "threshold_shift_of_all_cells_V": {"mean": -0.89, "standard_error": 0.088, "cells": 121, "mean_from_the_stack_with_no_layer": -0.623}, "r2SCAN": {"vacuum_step_hafnia_less_silica_eV": 0.668, "slab_gap_eV": 2.196, "highest_filled_state_shares": {"Si": 0.0, "O": 0.95, "Hf": 0.05, "Sr": 0.0, "Sn": 0.0}, "lowest_empty_state_shares": {"Si": 0.08, "O": 0.56, "Hf": 0.01, "Sr": 0.02, "Sn": 0.34}, "threshold_shift_V": -2.643, "largest_force_left_eV_per_angstrom": 0.093, "dopants": {"Sn": {"effective_coordination_number": 4.8, "oxygen_bond_angstrom": 2.031, "share_of_its_oxygens_on_Si": 0.5, "share_of_its_oxygens_on_Hf": 0.38}, "Sr": {"effective_coordination_number": 5.28, "oxygen_bond_angstrom": 2.517, "share_of_its_oxygens_on_Si": 0.54, "share_of_its_oxygens_on_Hf": 0.5}}, "Si_O_Si_bridges": 42, "oxygens_on_one_Si": 12, "O_O_bonds": 0}, "structure_from_the_learned_potentials": {"cell_angstrom": [10.5, 10.5, 29.0], "elements": "Si Si O O O Si O Si Si O O Si O O Si O O O O O O Si O O Si Si Si Si O O O Si O O O O Si O Si O O O O O Si O O O Si O O Si O Si O O Si O O O Si O Si O O O O O Si O Si O O O O Hf O Hf O Hf O O Hf O Hf Hf O O Hf O O O Hf O Hf O Hf O O O Hf O Hf O Hf Hf O Hf O O O O O O O O O O O O Hf O O O O Hf Hf O O Hf O O O Hf Hf Hf O Hf O O Hf O O O O O Sr Sn O O O O O O Sr Sr Sr O Sr O Sn Sr", "tags": "011011000100011110110110101111011001110111111100100100111010000011000100212111112222122221121212211111221112212111212121221212121222212221112211111111111111111111", "positions_angstrom": [[5.265, 9.789, 6.24], [7.494, 5.802, 9.346], [4.708, 7.021, 12.475], [4.364, 3.748, 6.644], [8.668, 5.394, 10.41], [0.637, 2.83, 12.452], [2.082, 4.79, 7.295], [4.171, 7.804, 8.253], [0.012, 1.104, 6.967], [3.896, 8.194, 9.79], [4.382, 6.175, 7.972], [0.307, 8.926, 5.975], [2.952, 1.602, 7.45], [10.438, 8.025, 12.33], [0.242, 7.965, 10.751], [1.758, 9.561, 13.486], [6.781, 5.474, 12.511], [5.263, 8.869, 7.617], [7.117, 8.14, 12.502], [2.255, 6.965, 13.31], [6.665, 4.502, 8.765], [3.097, 9.484, 10.489], [1.816, 2.934, 9.175], [0.81, 10.486, 6.078], [2.955, 9.918, 14.577], [8.231, 9.89, 6.212], [3.826, 7.075, 13.894], [6.336, 6.921, 11.938], [1.034, 2.878, 14.011], [4.072, 0.505, 14.028], [0.596, 0.721, 8.465], [7.753, 5.055, 13.74], [0.367, 4.159, 11.478], [3.448, 6.298, 5.604], [4.139, 8.991, 5.314], [0.271, 7.876, 14.97], [4.843, 0.48, 12.59], [6.954, 2.749, 10.84], [2.056, 1.378, 8.783], [4.088, 9.823, 11.718], [9.504, 8.329, 9.778], [3.814, 8.516, 14.654], [6.424, 6.694, 10.259], [3.387, 4.271, 12.689], [10.228, 5.033, 10.301], [4.6, 1.94, 11.999], [1.498, 8.148, 5.184], [10.365, 4.466, 8.771], [0.998, 8.093, 13.589], [6.758, 9.815, 5.553], [2.825, 8.132, 7.395], [5.906, 3.348, 9.75], [8.307, 6.558, 8.064], [2.994, 7.885, 5.787], [1.626, 8.828, 10.625], [2.931, 0.367, 9.687], [3.521, 3.072, 11.66], [8.932, 0.849, 6.604], [0.662, 6.416, 10.347], [9.318, 9.075, 5.286], [3.603, 5.219, 6.865], [0.397, 2.699, 6.856], [4.455, 2.186, 7.251], [5.073, 0.924, 6.414], [4.407, 3.842, 10.408], [2.053, 2.297, 11.656], [5.297, 2.321, 8.65], [10.45, 8.149, 7.393], [1.056, 3.74, 7.965], [7.319, 5.775, 15.141], [9.045, 8.014, 8.223], [8.076, 9.159, 7.645], [2.109, 5.655, 23.756], [5.61, 1.793, 19.782], [9.105, 5.654, 23.753], [9.076, 8.494, 18.611], [6.107, 8.232, 16.234], [3.883, 5.994, 19.609], [2.148, 6.994, 19.544], [7.354, 0.716, 19.686], [9.098, 2.845, 23.812], [2.104, 0.404, 23.762], [0.356, 1.696, 23.39], [0.36, 0.442, 21.807], [9.328, 3.181, 18.439], [9.112, 9.534, 22.293], [9.11, 0.406, 23.764], [0.355, 3.169, 22.004], [3.857, 6.944, 23.388], [7.458, 7.268, 18.108], [5.58, 4.51, 20.121], [5.607, 8.094, 23.816], [7.271, 5.93, 19.672], [5.602, 0.404, 23.749], [5.835, 6.321, 16.447], [7.365, 0.437, 21.806], [2.108, 4.282, 22.285], [8.943, 4.513, 19.931], [2.11, 4.557, 20.21], [2.084, 1.81, 20.077], [5.424, 3.264, 18.371], [5.684, 9.819, 20.174], [9.102, 4.28, 22.287], [7.343, 5.691, 21.806], [0.388, 6.03, 19.608], [3.827, 0.572, 19.647], [9.162, 1.747, 19.84], [5.6, 4.284, 22.289], [2.109, 2.846, 23.813], [10.486, 9.902, 18.0], [2.107, 8.097, 23.814], [10.455, 7.156, 17.909], [2.082, 9.822, 20.068], [3.696, 2.044, 18.117], [7.362, 8.415, 22.004], [7.41, 2.237, 17.99], [5.602, 5.652, 23.767], [9.138, 9.768, 20.212], [3.845, 0.435, 21.801], [3.717, 4.522, 18.135], [5.608, 9.526, 22.285], [5.6, 2.844, 23.813], [9.307, 5.122, 13.606], [3.858, 8.411, 21.996], [7.43, 9.862, 18.192], [3.852, 1.695, 23.382], [2.124, 3.233, 18.709], [3.854, 3.159, 21.988], [6.628, 4.947, 17.876], [7.356, 6.944, 23.39], [0.36, 8.415, 21.994], [0.362, 5.692, 21.801], [7.35, 3.164, 21.994], [0.419, 0.524, 19.655], [0.36, 6.948, 23.384], [2.109, 9.532, 22.287], [3.861, 5.688, 21.805], [5.703, 8.616, 18.418], [0.52, 2.018, 18.048], [4.123, 9.794, 18.143], [7.353, 1.698, 23.384], [9.112, 8.094, 23.816], [5.618, 7.143, 19.967], [7.233, 3.425, 13.883], [9.104, 7.059, 20.072], [5.551, 3.066, 16.197], [3.517, 3.441, 14.902], [7.777, 1.966, 12.588], [9.139, 3.362, 16.374], [4.411, 7.02, 17.814], [6.461, 0.402, 12.733], [8.178, 1.09, 14.692], [2.272, 10.469, 15.88], [9.746, 1.912, 12.236], [10.045, 5.68, 15.832], [0.163, 1.13, 15.702], [7.491, 9.138, 14.515], [4.321, 5.971, 14.971], [3.08, 5.962, 10.98], [0.468, 4.534, 18.164], [7.409, 2.563, 15.846], [2.078, 8.56, 17.588]]}, "structure_after_r2SCAN": {"cell_angstrom": [10.5, 10.5, 29.0], "elements": "Si Si O O O Si O Si Si O O Si O O Si O O O O O O Si O O Si Si Si Si O O O Si O O O O Si O Si O O O O O Si O O O Si O O Si O Si O O Si O O O Si O Si O O O O O Si O Si O O O O Hf O Hf O Hf O O Hf O Hf Hf O O Hf O O O Hf O Hf O Hf O O O Hf O Hf O Hf Hf O Hf O O O O O O O O O O O O Hf O O O O Hf Hf O O Hf O O O Hf Hf Hf O Hf O O Hf O O O O O Sr Sn O O O O O O Sr Sr Sr O Sr O Sn Sr", "tags": "011011000100011110110110101111011001110111111100100100111010000011000100212111112222122221121212211111221112212111212121221212121222212221112211111111111111111111", "positions_angstrom": [[5.265, 9.789, 6.24], [7.476, 5.811, 9.319], [4.666, 7.116, 12.335], [4.364, 3.748, 6.644], [8.644, 5.401, 10.384], [0.661, 2.859, 12.36], [2.082, 4.79, 7.295], [4.171, 7.804, 8.253], [0.012, 1.104, 6.967], [3.864, 8.174, 9.773], [4.382, 6.175, 7.972], [0.307, 8.926, 5.975], [2.952, 1.602, 7.45], [10.402, 8.126, 12.274], [0.217, 8.014, 10.708], [1.777, 9.664, 13.299], [6.677, 5.512, 12.325], [5.263, 8.869, 7.617], [7.118, 8.174, 12.351], [2.235, 7.043, 13.155], [6.665, 4.502, 8.765], [3.089, 9.479, 10.461], [1.829, 2.937, 9.16], [0.81, 10.486, 6.078], [2.958, 10.029, 14.418], [8.231, 9.89, 6.212], [3.803, 7.163, 13.764], [6.28, 6.99, 11.803], [1.0, 2.955, 13.922], [4.136, 0.546, 13.89], [0.596, 0.721, 8.465], [7.745, 5.12, 13.486], [0.464, 4.205, 11.392], [3.448, 6.298, 5.604], [4.139, 8.991, 5.314], [0.339, 7.999, 14.873], [4.898, 0.482, 12.455], [7.002, 2.753, 10.755], [2.056, 1.378, 8.783], [4.12, 9.797, 11.65], [9.466, 8.384, 9.761], [3.719, 8.579, 14.555], [6.4, 6.772, 10.126], [3.401, 4.245, 12.652], [10.208, 5.07, 10.284], [4.624, 1.898, 11.781], [1.498, 8.148, 5.184], [10.365, 4.466, 8.771], [1.026, 8.202, 13.472], [6.758, 9.815, 5.553], [2.825, 8.132, 7.395], [5.904, 3.36, 9.736], [8.307, 6.558, 8.064], [2.994, 7.885, 5.787], [1.605, 8.85, 10.55], [2.94, 0.36, 9.657], [3.545, 3.06, 11.614], [8.932, 0.849, 6.604], [0.611, 6.468, 10.301], [9.318, 9.075, 5.286], [3.603, 5.219, 6.865], [0.397, 2.699, 6.856], [4.455, 2.186, 7.251], [5.073, 0.924, 6.414], [4.414, 3.885, 10.368], [2.075, 2.285, 11.61], [5.297, 2.321, 8.65], [10.45, 8.149, 7.393], [1.056, 3.74, 7.965], [7.356, 5.845, 14.892], [9.045, 8.014, 8.223], [8.076, 9.159, 7.645], [2.04, 5.709, 23.42], [5.553, 1.844, 19.461], [9.035, 5.709, 23.416], [8.995, 8.548, 18.283], [6.066, 8.297, 15.902], [3.822, 6.047, 19.284], [2.09, 7.046, 19.203], [7.297, 0.764, 19.368], [9.029, 2.899, 23.476], [2.034, 0.458, 23.426], [0.286, 1.75, 23.054], [0.29, 0.497, 21.47], [9.268, 3.253, 18.159], [9.042, 9.588, 21.956], [9.04, 0.46, 23.427], [0.286, 3.223, 21.667], [3.788, 6.998, 23.052], [7.384, 7.302, 17.75], [5.492, 4.57, 19.781], [5.537, 8.148, 23.479], [7.211, 5.998, 19.368], [5.533, 0.458, 23.412], [5.876, 6.387, 16.21], [7.295, 0.491, 21.47], [2.038, 4.336, 21.948], [8.906, 4.589, 19.624], [2.06, 4.626, 19.871], [2.02, 1.863, 19.761], [5.362, 3.309, 18.082], [5.618, 9.88, 19.83], [9.033, 4.334, 21.95], [7.273, 5.745, 21.47], [0.325, 6.089, 19.297], [3.754, 0.624, 19.32], [9.094, 1.814, 19.538], [5.53, 4.338, 21.952], [2.04, 2.901, 23.476], [10.385, 9.968, 17.644], [2.038, 8.151, 23.478], [10.377, 7.205, 17.603], [2.003, 9.874, 19.704], [3.634, 2.102, 17.797], [7.292, 8.469, 21.667], [7.368, 2.268, 17.686], [5.533, 5.706, 23.43], [9.07, 9.829, 19.866], [3.775, 0.489, 21.464], [3.65, 4.572, 17.765], [5.538, 9.58, 21.949], [5.53, 2.899, 23.476], [9.289, 5.26, 13.27], [3.788, 8.465, 21.659], [7.364, 9.913, 17.852], [3.782, 1.749, 23.046], [2.058, 3.284, 18.407], [3.784, 3.213, 21.651], [6.641, 4.951, 17.584], [7.287, 6.998, 23.054], [0.29, 8.469, 21.657], [0.292, 5.746, 21.465], [7.28, 3.219, 21.657], [0.348, 0.577, 19.334], [0.29, 7.002, 23.048], [2.039, 9.587, 21.95], [3.792, 5.742, 21.468], [5.622, 8.697, 18.095], [0.449, 2.082, 17.758], [4.049, 9.851, 17.809], [7.283, 1.752, 23.048], [9.042, 8.149, 23.479], [5.566, 7.204, 19.646], [7.279, 3.492, 13.66], [9.02, 7.132, 19.747], [5.506, 3.098, 15.911], [3.392, 3.563, 14.938], [7.822, 1.968, 12.462], [9.091, 3.455, 16.094], [4.386, 7.063, 17.499], [6.51, 0.404, 12.542], [8.157, 1.16, 14.474], [2.241, 10.624, 15.675], [9.784, 1.958, 12.074], [10.006, 5.737, 15.575], [0.104, 1.154, 15.52], [7.558, 9.18, 14.348], [4.306, 6.03, 14.783], [3.006, 5.924, 10.952], [0.419, 4.599, 17.84], [7.37, 2.654, 15.61], [1.998, 8.6, 17.282]]}, "run_times": ["melt and quench of 2 cells with the learned potential PET-MAD, 64 runs (162 atoms): 2,131 to 4,715 s each on 4 vCPUs (AMD EPYC, Intel Xeon).", "r²SCAN relaxation, 127 runs (162 atoms): 116 to 2,075 s each on 16 vCPUs (AMD EPYC, Intel Xeon).", "HSE06 single point, 3 runs (162 atoms): 518 to 958 s each on 16 vCPUs (AMD EPYC)."]}